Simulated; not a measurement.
{"formula": "Sr2SiO4", "space_group": "Fddd", "property": "dielectric response", "method": {"name": "r²SCAN perturbation theory, at 0 K", "program": "dft", "known_error": "In our tests against measurements, in r²SCAN, electronic permittivities of main-group and closed-shell compounds were typically 4% too high (65 crystals), and static ones under 20 were 4% off (85, mostly measured at room temperature)."}, "notes": ["The indices and the reflectance, at normal incidence, hold well below the gap and above the vibrations, and the polarisability is by Clausius and Mossotti's relation. A single permittivity is a mean over directions, and the single index and the reflectance follow from the mean electronic permittivity. The principal indices are listed lowest first, and the birefringence is their spread.", "Tensors have x along a and y in the plane of a and b, and a Born tensor is that of the atom at its site's listed position, with a row for each direction of the field.", "The listed frequencies are harmonic, at Γ and transverse, with each degenerate set given once. Stability away from Γ wasn't calculated.", "The remaining notes are on the crystal's structure and ground state.", "The gap in r²SCAN is typically 20 to 30% too narrow, by our tests."], "caution": "The crystal's structure or ground state is in some doubt; see the notes after the results.", "structure": {"origin_choice": 2, "cell": {"a": 6.404, "b": 10.188, "c": 12.957}, "sites": [["Sr", "16f", 0.125, 0.4396, 0.125], ["Si", "8a", 0.125, 0.125, 0.125], ["O", "32h", 0.026, 0.2762, 0.4422]], "relaxed_in": "r²SCAN", "starting_structure": "a calculated one from the Open Quantum Materials Database"}, "values": {"static_permittivity": 8.21, "electronic_permittivity": 2.91, "ionic_permittivity": 5.31, "refractive_index": 1.7, "principal_refractive_indices": [1.702, 1.706, 1.707], "birefringence": 0.005, "reflectance_below_the_gap": 0.068, "electronic_polarisability_Å3_per_formula_unit": 9.8, "static_permittivity_tensor": [[9.04, 0, 0], [0, 8.16, 0], [0, 0, 7.43]], "electronic_permittivity_tensor": [[2.91, 0, 0], [0, 2.91, 0], [0, 0, 2.9]], "born_charges_e": [{"site": "Sr", "mean": 2.43, "tensor": [[2.42, 0, 0.02], [0, 2.29, 0], [0, 0, 2.6]]}, {"site": "Si", "mean": 2.86, "tensor": [[2.85, 0, 0], [0, 3.16, 0], [0, 0, 2.56]]}, {"site": "O", "mean": -1.93, "tensor": [[-1.92, 0.29, -0.31], [0.32, -1.93, 0.08], [-0.35, 0.09, -1.94]]}], "infrared_active_frequencies_cm-1": [111, 169, 190, 194, 216, 252, 260, 269, 468, 478, 528, 832, 872, 890], "permittivity_that_each_adds": [0.01, 0.01, 1.71, 1.16, 0.82, 0.08, 0.31, 0.37, 0.16, 0.07, 0.12, 0.16, 0.17, 0.16], "other_optical_frequencies_cm-1": [66, 73, 128, 130, 147, 158, 180, 190, 198, 202, 236, 256, 274, 351, 386, 409, 466, 498, 504, 556, 817, 823, 865, 867, 902], "highest_polar_longitudinal_frequency_cm-1": 969}, "measured": ["Measured on Sr2SiO4 (phase not stated): refractive index 1.756 (at 589 nm, greatest principal value).", "Measured on Sr2SiO4 (phase not stated): refractive index 1.7275 (at 589 nm, least principal value).", "Measured on Sr2SiO4 (phase not stated): refractive index 1.732 (at 589 nm, middle principal value)."], "ground_state": {"method": "r²SCAN", "program": "dft", "energy_above_hull_meV_per_atom": 53, "magnetic_order": "none"}, "notes_on_the_results": {"notes": ["Of the 5.31 that the ions add to the mean permittivity, 1.71 comes from the vibration at 190 cm⁻¹ (kinetic energy 52% O, 32% Sr and 16% Si), 1.16 from that at 194 cm⁻¹ (62% O, 27% Sr and 12% Si) and 0.82 from that at 216 cm⁻¹ (62% O, 24% Sr and 14% Si). The polar vibrations' mean frequency, weighted by what each adds and taken over inverse squares, is 221 cm⁻¹.", "The lowest optical vibration's kinetic energy is 81% Sr and 16% O, and the highest one's 53% O and 47% Si.", "The structure's symmetry forbids piezoelectricity.", "The remaining notes are on the crystal's structure and ground state.", "The crystal lies 53 meV per atom above another structure of this formula, one from the Materials Project in space group P2_1/c."]}, "run_times": {"this_property": ["r²SCAN DFPT Γ-point phonons, permittivity and Born charges with their ground state (14 atoms, 45 k-points, further k-points of its own for the field's response): 21 s on 16 vCPUs (Intel Xeon)."]}}